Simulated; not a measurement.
{"formula": "Nb4NiSi", "space_group": "I422", "property": "relaxed structure and formation energy", "method": {"name": "r²SCAN", "program": "dft", "known_error": "On alloys and other crystals with few anions or none in our tests, it missed measured formation enthalpies by 0.05 eV per atom and volumes by 1.5% on average. Its competing phases and elements may have used any of our builds. Put on one zero, their energies agreed within 0.13 meV per atom in nine of ten, but about one magnetic run in fifty ended in another state."}, "notes": ["A learned potential took the relaxation's first steps, and DFT finished it. No distortion of lower symmetry was looked for, except any that an order of spins or orbitals brings, so the crystal may be unstable against one.", "The hull is built from a list of measured and predicted phases of these elements, in the same method. Most of those were relaxed by a learned potential and then loosely by DFT, which in a few left the potential's cell as it was.", "In our tests the cohesive energies of 22 transition metals missed by 0.4 eV per atom on average, and a compound carries its elements' errors in proportion.", "The states at the Fermi level are averaged over about 0.1 eV.", "The formation energy is relative to bcc Nb, ferromagnetic fcc Ni and diamond Si."], "structure": {"cell": {"a": 6.183, "c": 5.007}, "sites": [["Nb", "8j", 0.3418, 0.8418, 0.25], ["Ni", "2a", 0, 0, 0], ["Si", "2b", 0, 0, 0.5]], "relaxed_in": "r²SCAN", "before_relaxation": {"source": "a guess, made by putting other elements into another crystal's structure, and relaxing or resizing it with learned potentials", "space_group": "I422", "cell": {"a": 6.277, "c": 4.9}, "sites": [["Nb", "8j", 0.3415, 0.8415, 0.25], ["Ni", "2a", 0, 0, 0], ["Si", "2b", 0, 0, 0.5]]}}, "values": {"formation_energy_eV_per_atom": -0.438, "energy_above_hull_meV_per_atom": 9, "cohesive_energy_eV_per_atom": 6.28, "band_gap_eV": 0.0, "states_at_fermi_level_per_eV_per_atom": 0.83, "unenhanced_sommerfeld_coefficient_mJ_per_K2_per_mol_of_atoms": 1.94, "density_g_per_cm3": 7.95, "volume_Å3_per_atom": 15.96, "magnetic_order": "none", "dimensions_of_bonding": 3, "is_polar": false, "nearest_neighbours_Å": {"Ni–Si": 2.5, "Nb–Ni": 2.64}, "neighbours": {"Nb": "2 Ni at 2.64 Å, 2 Si at 2.64 Å and 11 Nb at 2.77 to 3.29 Å", "Ni": "2 Si at 2.50 Å and 8 Nb at 2.64 Å", "Si": "2 Ni at 2.50 Å and 8 Nb at 2.64 Å"}, "lowest_mixture_of_other_formulas": [{"formula": "Nb8Ni3Si", "space_group": "C2", "share_of_atoms": 0.667, "formation_energy_eV_per_atom": -0.293, "structure_is_from": "our own calculations"}, {"formula": "Nb5Si3", "space_group": "I4/mcm", "share_of_atoms": 0.296, "formation_energy_eV_per_atom": -0.738, "structure_is_from": "the Materials Project"}, {"formula": "Nb", "share_of_atoms": 0.037}], "energy_above_that_mixture_meV_per_atom": -24}, "measured": ["Measured on Nb4SiNi (P4/mcc): band gap 0 eV (a metal, no gap).", "Measured on Nb4NiSi (phase not stated): band gap 0 eV (a metal, no gap)."], "notes_on_the_results": {"notes": ["The crystal lies 9 meV per atom above another structure of this formula, one from our own calculations in space group P4/nbm. That structure has a formation energy of −0.446 eV per atom and 16.0 Å³ per atom, and is listed with 12 atoms in its primitive cell. On its own mesh of k-points, that structure's gap is zero in r²SCAN.", "The relaxed crystal is itself among the listed phases, one built by analogy with a form of Ta₄CoNi.", "No lower state came from starting with parallel or opposed spins."]}, "run_times": {"relaxation_and_ground_state": ["The learned potential PET-OMat, first guess at the structure, which DFT may not use (6 atoms): 10 s on 4 vCPUs (AMD EPYC).", "r²SCAN single point, 15 runs: from 7 s (6 atoms, 360 k-points, light settings) to 32 s (12 atoms, 160 k-points, spin-polarised, light settings) on 4 vCPUs (AMD EPYC), summing to 3.9 min.", "r²SCAN single point (12 atoms, 180 k-points, spin-polarised, light settings): 16 s on 16 vCPUs (AMD EPYC).", "r²SCAN relaxation (6 atoms, 360 k-points, 6 steps): 15 s on 4 vCPUs (AMD EPYC).", "r²SCAN single point with band energies (6 atoms, 8×8×8 k-mesh, bands at 216 k-points): 20 s on 4 vCPUs (AMD EPYC).", "Together these used 23 vCPU-minutes."]}}